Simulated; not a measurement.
{"formula": "LaV2O6(IO3)", "space_group": "Pbcm", "property": "point defect", "of": {"defect": "interstitial H"}, "method": {"name": "HSE06 supercell at one k-point, with the atoms held where r²SCAN left them after a search in PBEsol, and corrected for its size", "program": "VASP 6.6.1, with our DFT code for the band gap and the permittivities, and pydefect 0.10.1 for the correction"}, "notes": ["Charges from +1 to −1 were calculated, in a supercell of 104 atoms whose images lie 10.2 Å apart. There, at one mean-value k-point, away from Γ, VASP relaxed eleven defect structures with PBEsol, and then, with r²SCAN, the best at each charge that the defect held. A relaxation stops, often at its first step in the second functional, once it is predicted to gain under 4 meV more in the first or 8 meV in the second, and that gain is counted. One that runs out of steps may have up to 50 meV left. The size correction (after Kumagai and Oba) uses a static permittivity of 12 to 22 by axis.", "VASP then ran HSE06 on three of the defect's structures and on the perfect cell, with the atoms held. Those are the states that were stable in r²SCAN or might become so, and the hybrid hasn't tested any other charge. The valence-band top is the perfect cell's highest level, moved by r²SCAN's step from its k-point to the true top, and the gap of 4.0 eV is HSE06's by our DFT code. These values leave out spin–orbit coupling, which hardly changes the ground state's gap.", "Only its likeliest places were calculated, so a lower one may have been missed.", "The remaining notes are on the crystal's structure and ground state.", "In our tests on thirteen oxides of pentavalent V, the gap in r²SCAN was from 13% narrower than the measured one to 30% wider, and more often wider."], "caution": "Some of these results are doubtful; see the notes after them.", "structure": {"cell": {"a": 7.105, "b": 14.63, "c": 7.285}, "sites": [["La", "4d", 0.1521, 0.0485, 0.25], ["V", "4c", 0.4726, 0.25, 0], ["V", "4d", 0.1789, 0.7711, 0.25], ["I", "4d", 0.2961, 0.4421, 0.25], ["O", "4c", 0.7442, 0.25, 0], ["O", "4d", 0.0095, 0.6951, 0.25], ["O", "4d", 0.0833, 0.8735, 0.25], ["O", "4d", 0.4619, 0.7768, 0.25], ["O", "4d", 0.4773, 0.9953, 0.25], ["O", "8e", 0.1761, 0.5082, 0.0718], ["O", "8e", 0.3404, 0.1591, 0.0416]], "relaxed_in": "r²SCAN", "starting_structure": "a measured one from the Crystallography Open Database"}, "values": {"stable_charges": null, "transition_levels": null}, "ground_state": {"method": "r²SCAN", "program": "our DFT code", "energy_above_hull_meV_per_atom": 0, "magnetic_order": "none"}, "notes_on_the_results": {"notes": ["Its levels in HSE06 aren't settled, since not every run finished soundly.", "Counting from the valence-band top, the study from r²SCAN's energies, in the same gap, has (+1/0) at 2.50 eV; (0/−1) at 3.91 eV. Not all of that study's levels are settled.", "These further numbers aren't settled. By HSE06's own states, at +1 and 0, (+1/0) lies 1.84 eV below the conduction-band bottom."], "on_the_method": {"known_error": "This sort of defect wasn't checked systematically, but donors' levels deeper than 0.1 eV were 0.3 eV from measured ones on average, and anion vacancies' 0.5 eV."}}, "run_times": {"this_property": ["Our DFT code, r²SCAN single point (52 atoms, 18 k-points): 28 s on 4 vCPUs (AMD EPYC).", "Our DFT code, HSE06 single point with band energies (52 atoms, 18 k-points, bands at 1 k-point): 7.7 min on 32 vCPUs (AMD EPYC).", "Our DFT code, r²SCAN single point with band energies (52 atoms, 24 k-points, bands at 4 k-points): 16 s on 16 vCPUs (AMD EPYC).", "Our DFT code, r²SCAN DFPT Γ-point phonons, permittivity and Born charges with their ground state (52 atoms, 24 k-points, further k-points of its own for the field's response): 6.4 min on 16 vCPUs (AMD EPYC).", "pydefect, finite-size charge corrections, 12 runs: 2 to 3 s each on 4 vCPUs, summing to 26 s.", "Its runs, timed or not, include those on the perfect crystal, and the semilocal search for the defect's structures."]}}